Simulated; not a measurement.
{"step": "AlH(iPr-amd)* → AlH* + iPr-amd*", "abbreviations": {"iPr-amd": "N,N'-diisopropylacetamidinate, C8H17N2"}, "face": "NiAl(110)", "about": "Part of a network of reactions for the thermal atomic layer deposition of NiAl on itself. The slab was cut from the crystal at rev-vdW-DF2's lattice (a = 2.881 Å), and is 6.2 Å thick, with its lowest 50% of atoms held and Al and Ni outermost. In rev-vdW-DF2 it had the lowest surface energy of 8 endings of 5 low-index faces that aren't polar, each in its smallest cell, at chemical potentials midway between those of the film's equilibria with its two neighbouring solids. In rev-vdW-DF2's tests of this slab with Cl, CO and an adatom, a finer k-mesh than the energies' moved an energy of adsorption by up to 0.02 eV (1.2%), a wider cell (where the site was the same) by 0.01 eV (1.1%), and more held layers by 0.04 eV (2.9%), where the percentages are of those energies' mean size.", "method": "Plane-wave PAW DFT in our DFT code. rev-vdW-DF2 made the structures and vibrations, from starts that learned potentials proposed, and r²SCAN+rVV10, optB88-vdW and RPBE are single points on those structures. optB88-vdW is close kin to rev-vdW-DF2, so their agreement shows little, and RPBE has no dispersion, so it binds large fragments too weakly. A star marks what is adsorbed. Each fragment is alone in its cell on a clean face, where a film that grows is crowded and rough. Energies are electronic, with no zero-point energy unless they say so. The slab is Al56Ni56, with its lowest 56 atoms held, in a cell of 1.64 nm² by 25 Å, with a dipole correction. Its k-mesh is 2×2 shifted for structures and 3×3 for energies, which are extrapolated from a Gaussian smearing of 0.2 eV. Each energy had a search for lower electronic states. rev-vdW-DF2's also tested for a magnet, and the other methods have spin only where it found one. Wavenumbers are with the slab held still, so by the reduced mass the stretch of a bond to one of its atoms is too low, by up to about half where that atom is much the lighter. Reactants and products are each at their lowest found, and apart, from runs that aren't among those timed here. Atoms count as bonded within 1.22 times the sum of their covalent radii plus 0.1 Å, and hollows of different stacking aren't told apart.", "search": "The learned potential PET-MAD began 32 scans, and refined the lowest, which it also tried at 24 other places. Another learned potential climbed from 32 copies of the lowest tops. DFT tried 3 of the lowest paths, and a lower one may exist. Moves between sites and conformers are taken to be faster than the step. One calculator jumped between all these structures, which is the likely cause of any warning on its trajectory's energy.", "known_errors": ["Against 15 barriers of small molecules on Ru, Rh, Ir and NiAl, derived from measurements (three are those of functionals that match molecular beams, one of them RPBE), the mean absolute error was 0.41 eV (46% of the mean size) in rev-vdW-DF2, 0.50 (55%) in r²SCAN+rVV10, 0.35 (39%) in optB88-vdW and 0.16 (18%) in RPBE. On average rev-vdW-DF2 put the 7 from the gas 0.56 eV (77%) too low, the 5 splittings on the surface 0.29 eV (31%) too low and the 3 recombinations 0.28 eV (22%) too high. In rev-vdW-DF2, 29 differences between them of over 0.2 eV (0.87 on average) were 58% off, and 86% had the right sign. So rev-vdW-DF2 missed our pass mark (0.2 eV and 25%, with differences under 50% off and 85% right in sign). RPBE met it. Trends between faces are barely tested. No measured case had a halogen, a precursor or a large ligand, or was on Mo or a silicide.", "In all 26 whole reactions that were checked against tabulated enthalpies (of metal halides, carbonyls and RuO₄), all four methods put the way from the gaseous precursor to the film too far uphill, by a mean 1.6 to 1.9 eV a molecule (47% to 57% of the mean size). Their spread doesn't show this error, and how it's shared among the steps is unknown.", "A random 162 steps were searched again on PET-MAD alone, about three times as hard and from another seed. In rev-vdW-DF2 its top was over 0.1 eV lower (about 14% of a typical barrier) in 24, and that much higher in 11. Only 10 of the lower ones were converged saddles that lead to the products, and those were at most 0.5 eV lower.", "As a test of the program alone, VASP made r²SCAN+rVV10 single points on the same structures for 1099 steps of smaller fragments without spin. Its barriers differed from our DFT code's by a mean 0.004 eV (0.6% of their mean size), and by at most 0.03."], "outcome": "The top is a saddle that was converged on DFT's forces, with a negative curvature along its mode. DFT relaxations from its two sides gave the structures before and after it. Those could stop at 0.05 eV/Å, so either may be a shelf and no true minimum.", "top_above_the_reactants_eV": {"rev-vdW-DF2": 1.86, "r²SCAN+rVV10": 2.11, "optB88-vdW": 1.78, "RPBE": 2.51, "range": "0.73 eV, 35% of their mean size (0.33 eV without RPBE)"}, "reaction_energy_eV": {"rev-vdW-DF2": 0.9, "r²SCAN+rVV10": 1.04, "optB88-vdW": 0.86, "RPBE": 1.54, "range": "0.68 eV, 63% of their mean size (0.18 eV without RPBE)", "signs": "agree"}, "rates": {"about": "By transition-state theory, at kT/h over the highest in free energy of the top and the two sides, with no tunnelling, diffusion or count of equivalent paths. Where two fragments meet, a constant is per site, and is to be multiplied by both coverages. The adsorbate's atoms vibrate harmonically on a rigid slab, with imaginary modes and those under 50 cm⁻¹ raised to that, which understates the entropy of what is loosely bound.", "°C": [200, 300, 400], "forward": {"rev-vdW-DF2_zero_point_change_to_the_top_eV": -0.04, "rev-vdW-DF2_prefactor_over_the_top_at_300_°C_per_s": "1.7e+11", "log10_rate_constant_per_s": {"rev-vdW-DF2": [-8.2, -4.8, -2.4], "r²SCAN+rVV10": [-10.8, -7.0, -4.3], "optB88-vdW": [-7.3, -4.1, -1.8], "RPBE": [-15.1, -10.5, -7.3], "range": [7.8, 6.4, 5.5], "range_without_RPBE": [3.5, 2.9, 2.5]}}, "backward": {"rev-vdW-DF2_zero_point_change_to_the_top_eV": 0.0, "rev-vdW-DF2_prefactor_over_the_top_at_300_°C_per_s": "1.7e+12", "log10_rate_constant_per_s": {"rev-vdW-DF2": [2.0, 3.8, 5.0], "r²SCAN+rVV10": [0.9, 2.8, 4.2], "optB88-vdW": [2.4, 4.1, 5.3], "RPBE": [1.9, 3.7, 5.0], "range": [1.5, 1.3, 1.1], "range_without_RPBE": [1.5, 1.3, 1.1]}}}, "in_rev-vdW-DF2": {"apart": {"AlH(iPr-amd)*": "Al to 2 Al and 2 Ni; H to 1 Ni", "AlH*": "Al to 2 Al and 2 Ni", "iPr-amd*": "N to 1 Al (×2)"}, "along_the_path": {"before": {"eV_against_the_top_on_the_structures_mesh": -1.42, "parting_Al1–N18_Å": 1.99, "bonded": "Al to 1 Al and 1 Ni; N to 1 Al"}, "top": {"eV_against_the_top_on_the_structures_mesh": 0.0, "parting_Al1–N18_Å": 3.73, "bonded": "Al to 2 Al and 1 Ni; N to 1 Al (×2)"}, "after": {"eV_against_the_top_on_the_structures_mesh": -0.45, "parting_Al1–N18_Å": 4.29, "bonded": "Al to 2 Al and 2 Ni; N to 1 Al (×2)"}}, "at_the_top": {"bonds_to_the_slab_Å": {"Al1–Ni(s)": [2.22], "Al1–Al(s)": [2.78, 2.78], "N7–Al(s)": [1.95], "N18–Al(s)": [2.05]}, "own_bonds_Å": {"C2–C6": 1.52, "C6–N7": 1.35, "N7–C8": 1.49, "C8–C10": 1.53, "C8–C14": 1.53, "C6–N18": 1.33, "N18–C19": 1.5, "C19–C21": 1.53, "C19–C25": 1.52, "Al1–H29": 1.59}, "bader_charge_e": -0.3, "bader_charges_e": {"Al1": 1.32, "C2": 0.01, "C6": 0.99, "N7": -1.34, "C8": 0.31, "C10": 0.02, "C14": 0.01, "N18": -1.29, "C19": 0.33, "C21": 0.02, "C25": 0.0}, "work_function_eV": {"clean": 4.87, "with_it": 3.91}, "d_band_centre_of_the_bonded_atoms_when_clean_eV": -1.54, "largest_move_of_a_slab_atom_Å": 0.52, "wavenumbers_cm-1": "38 48 60 64 74 105 118 132 150 158 167 185 208 216 236 247 261 285 316 322 358 365 373 412 428 439 451 490 542 589 677 776 809 864 892 901 912 926 941 987 1005 1020 1089 1105 1112 1124 1150 1161 1256 1276 1290 1325 1340 1343 1359 1363 1370 1380 1407 1414 1419 1427 1429 1436 1442 1445 1449 1460 1476 1851 2613 2884 2917 2927 2930 2954 2960 2982 2990 2992 2993 3002 3015 3017 3037 3045 3087", "structure_Å": "Al1 0.00 0.00 1.87; C2 -5.02 0.71 4.18; H3 -6.09 0.63 3.95; H4 -4.85 1.66 4.70; H5 -4.77 -0.10 4.88; C6 -4.26 0.59 2.88; N7 -4.63 -0.43 2.06; C8 -4.97 -1.75 2.65; H9 -5.04 -2.41 1.74; C10 -3.82 -2.33 3.46; H11 -2.89 -2.31 2.88; H12 -4.03 -3.38 3.72; H13 -3.64 -1.79 4.40; C14 -6.33 -1.91 3.33; H15 -6.33 -1.62 4.39; H16 -7.11 -1.32 2.82; H17 -6.63 -2.97 3.28; N18 -3.36 1.49 2.48; C19 -2.99 2.54 3.48; H20 -3.92 3.01 3.84; C21 -2.22 1.92 4.66; H22 -2.74 1.07 5.12; H23 -2.06 2.69 5.44; H24 -1.24 1.57 4.32; C25 -2.15 3.66 2.91; H26 -1.99 4.43 3.69; H27 -2.63 4.16 2.05; H28 -1.15 3.32 2.60; H29 0.07 -0.10 3.46; Al(s) -0.37 -1.98 -0.04; Al(s) 1.99 -0.28 -0.04; Ni(s) -0.51 0.66 -0.18; Al(s) -5.08 -0.24 0.17; Al(s) -2.79 1.49 0.51"}}, "notes": ["Whatever has over nine atoms other than H is in a wider cell than the rest. Each energy is taken against its own cell's clean slab."], "doubts": ["Some of these results are doubtful; see the notes after them."], "notes_on_the_results": {"doubts": ["On a rigid slab the saddle has no imaginary mode, so its lowest one is left out of the rates."]}, "run_times": ["a search for a fragment's poses with the learned potential PET-MAD (141 atoms): 1,159 s on 16 vCPUs (AMD EPYC).", "a search for a step's saddles with the learned potential PET-MAD (141 atoms): 3,566 s on 16 vCPUs (Intel Xeon).", "rev-vdW-DF2 search for a saddle and its ends in our DFT code, with the learned potential PET-MAD choosing the steps, 2 runs (141 atoms): 1,295 to 1,791 s each on 16 vCPUs (AMD EPYC, Intel Xeon).", "rev-vdW-DF2 relaxation of a slab in our DFT code (112 atoms): 39 s on 16 vCPUs (AMD EPYC).", "rev-vdW-DF2 single point on a slab in our DFT code, with a search for lower electronic states, 3 runs (112 to 141 atoms): 30 to 784 s each on 16 vCPUs (AMD EPYC, Intel Xeon).", "r²SCAN+rVV10 single point on a slab in our DFT code, with a search for lower electronic states, 2 runs (112 to 141 atoms): 181 to 395 s each on 16 vCPUs (AMD EPYC, Intel Xeon).", "optB88-vdW single point on a slab in our DFT code, with a search for lower electronic states, 2 runs (112 to 141 atoms): 49 to 76 s each on 16 vCPUs (AMD EPYC).", "RPBE single point on a slab in our DFT code, with a search for lower electronic states, 2 runs (112 to 141 atoms): 39 to 85 s each on 16 vCPUs (AMD EPYC, Intel Xeon).", "searches for saddles and their ends with a learned potential, and not DFT (141 atoms): 28 s on one shared H100.", "rev-vdW-DF2 force constants of an adsorbate by finite differences in our DFT code, 5 runs (141 atoms): 952 to 2,135 s each on 16 vCPUs (AMD EPYC, Intel Xeon)."]}